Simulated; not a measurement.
{"property": "capture of carriers at a defect's level", "host": "silicon", "formula": "Si", "space_group": "Fd-3m", "defect": "Pd on a site of Si", "symbol": "Pd_Si", "level": "(+2/+1)", "series": ["Capture at the levels of Pd_Si in silicon", "Capture at the (+2/+1) level of Pd_Si in silicon, alone and with a neighbouring defect", "Capture at the (+2/+1) level of defects on a site of Si in silicon", "Capture at the (+2/+1) level of Pd on a group-IV site, in several hosts"], "method": "Every value is calculated by DFT, and not measured, in our plane-wave PAW DFT code. Each is under its method's name: the screened hybrid HSE06; DD-r²SCAN, which is r²SCAN with a share of 1/ε∞ = 0.089 of unscreened exact exchange; the middle-range hybrid HISS; or plain r²SCAN, whose gap is too narrow. The cell has 216 sites, on r²SCAN's lattice, with a shifted 2×2×2 k-mesh and smooth cutoffs centred on 360 eV (HSE06 and HISS) and 390 eV (DD-r²SCAN and r²SCAN). Each charge's start came from a search of many sites, shapes and spins in r²SCAN and HSE06, on an earlier build. HSE06 relaxed those starts. To find two states that a downhill path joins, one charge's structure is then given the other charge and relaxed. Each method relaxed both states at those spins, and followed each along the line through the minima, with closed shells kept unpolarised. Lower electronic states were searched for at both minima's structures, and not at the other points. The points take a looser SCF tolerance than the default, which moved a test's energy by under 0.2 meV. Where the carrier leaves its orbital on the defect, the difference of the two curves is extended as a straight line. Levels have Kumagai and Oba's correction (Phys. Rev. B 89, 195205), and count from that method's own band edges. Cross-sections follow Alkauskas, Yan and Van de Walle (Phys. Rev. B 90, 075202), on each method's anharmonic curves. All take HSE06's electron–phonon coupling with the bands within 26 meV of the edge, uncorrected for the cell's charge, and a point charge's Sommerfeld factor at HSE06's harmonic mean mass. That analysis is by our own code. There is no spin–orbit coupling, dispersion term, vibrational entropy or narrowing of the gap by vibrations.", "lab_check": {"result": "This kind missed most of the marks that were set before it was compared with measurements. Only its levels passed. The figures are HSE06's, mostly for Si, Ge and GaN, and no gate oxide or silicon nitride was checked.", "levels": "Passed in HSE06 and DD-r²SCAN, and missed in the other two. 55 of 57 were found, and missed by 0.13 eV on average (10% of the gap), and by up to 0.67. DD-r²SCAN's missed by 0.13, HISS's by 0.18 and r²SCAN's by 0.28. Differences within a host missed by 0.14 eV, which is 90% of their mean size, though those over 0.2 eV had the right sign in 93% of pairs. The only three in oxides (Ga₂O₃ and ZnO) were all about 0.4 eV too shallow (34 to 71% of their depth). HSE06's gaps of GaN and AlN are 8% too narrow, and the other hybrids' 5 to 16% too wide. Oxides' gaps may be further off.", "relaxation_energies": "Missed. 20 were too large by 0.17 eV on average (53% of the measured mean), as an offset and not a factor, and the other hybrids' were larger still. In GaN about 0.07 eV of that comes from how the measured ones are defined. Changes within a host were good to 28%, and those over 0.1 eV had the right sign in 96% of pairs. Ten phonon energies were 37% too low, largely as they leave out the ions beyond the cell.", "light": "Missed. All 16 energies were too low, by 0.45 eV on average (17%; DD-r²SCAN's missed by 12% and HISS's by 11%) and by up to 1.3 in ZnO, though changes over 0.2 eV within a host all had the right sign. Ten widths in GaN were within 11% on average, but their order was unreliable.", "cross_sections": "Missed badly. 30 of 44 got a value. The 16 that release under three times their relaxation energy were off by a median factor of 10, and by up to 10⁵. The other 14 were off by a median factor of about 6,000, and by up to 10¹⁰ or more, nearly all too low, as were all 7 at attractive centres.", "barriers": "Missed. The cross-sections' own had a value for only 11, which missed by 0.02 eV on average, or as much as their size. Of the 16 classical barriers on the curves, 8 were under 0.1 eV, and the rest were 0.12 to 2.3 eV. So a high barrier or a small cross-section here doesn't show that the real capture is slow."}, "known_error": "A random sample, of 69 levels of 25 defects, was repeated in HSE06 in a cell about twice as large, at one k-point. In gaps over 2 eV the levels moved by 0.3% of the gap on average, the relaxation energies by 1.5% of their mean and the barriers by 5% of theirs. In narrower gaps those were 1.3%, 7% and 27%, the last mostly in a few cases. Cross-sections typically moved under twofold, but at worst by over 10⁵ (in Ge). By the later, fuller set of those repeats, about one in nine distances between the minima, and one in seven Huang–Rhys factors, moved by 10% or more. Searching 26 crossings in all coordinates changed their barriers by about 20% of their mean, and lowered 5 by over 0.1 eV. In a small cell, VASP's HSE06 repeated 172 sums of the two relaxation energies to 0.3% of their mean in the wider gaps, and to 0.5% in the narrower. In one more it ended in another electronic state, and was 55% higher. A barrier that rests on an extended curve is rough. Searching 61 defects again, with three times the random moves, found a lower state at 7 of their 183 stable charges (4%).", "definitions": "Q is the mass-weighted distance along the straight line from the higher charge's minimum (x = 0) to the lower's (x = 1). A charge's relaxation energy is its energy at the other's structure above its own minimum. Its phonon energy is from the cell's curvature along Q about that minimum, and its Huang–Rhys factor counts the phonons in its relaxation. A barrier on the curves is the least classical energy at which the two states meet, with the carrier at its band's edge. Tunnelling or a crossing off the line can make a real activation energy far lower, and a repulsive centre's field adds to it. Marcus's is (released − λ)²/4λ, for the mean relaxation energy λ, where the two are within twofold. A capture is inverted if it releases more than the final charge's relaxation energy. Light's energies are vertical ones, between the level and that band's edge. They're given where they lie in the gap and both charges keep the carrier on the defect, and don't show that it glows. A width is at half height, for a Gaussian. It takes one vibration along the line for all those in the cell, and so is narrower than they would give wherever soft and stiff ones both take part. A cross-section is for direct capture by many phonons alone, into one final structure, and is the coefficient over √(3kT/m), with the density-of-states mass. It leaves out capture through excited or hydrogen-like states, other vibrations, Auger capture and light, so a real one can be far larger. The carrier is taken to be in its band, though many oxides trap holes by themselves. A host's atom between the sites, with an empty site beside it, has sometimes just swung aside by about 1 Å, with its bonds whole. A small v is a vacancy.", "notes_with_values_in_HSE06_unless_they_name_another_method": ["Some of these results are doubtful; see the notes after them."], "band_gap_eV": {"HSE06": 1.14, "DD-r²SCAN": 1.15, "HISS": 1.42, "r²SCAN": 0.77}, "level_above_valence_band_eV": {"HSE06": 0.04, "DD-r²SCAN": 0.04, "HISS": 0.1, "r²SCAN": -0.07}, "distance_between_the_minima_u½Å": {"HSE06": 2.26, "DD-r²SCAN": 2.09, "HISS": 2.29, "r²SCAN": 1.93}, "longest_move_of_an_atom_Å": {"HSE06": 0.14, "DD-r²SCAN": 0.13, "HISS": 0.14, "r²SCAN": 0.12}, "states": [{"charge": 2, "net_spin_μB": 0, "structure_in_HSE06": "One Pd lies on a 4-fold site of Si, with 4 Si at 2.40 to 2.41 Å.", "relaxation_energy_eV": {"HSE06": 0.13, "DD-r²SCAN": 0.12, "HISS": 0.15, "r²SCAN": 0.1}, "phonon_energy_meV": {"HSE06": 15, "DD-r²SCAN": 15, "HISS": 16, "r²SCAN": 15}, "Huang_Rhys_factor": {"HSE06": 8.6, "DD-r²SCAN": 7.5, "HISS": 9.6, "r²SCAN": 6.2}}, {"charge": 1, "net_spin_μB": 1, "structure_in_HSE06": "One Pd lies on a 4-fold site of Si, with 4 Si at 2.38 to 2.39 Å.", "relaxation_energy_eV": {"HSE06": 0.14, "DD-r²SCAN": 0.13, "HISS": 0.16, "r²SCAN": 0.04}, "phonon_energy_meV": {"HSE06": 15, "DD-r²SCAN": 16, "HISS": 16, "r²SCAN": 15}, "Huang_Rhys_factor": {"HSE06": 9.2, "DD-r²SCAN": 8.1, "HISS": 9.7, "r²SCAN": 2.3}}], "electron_capture": {"reaction": "Pd_Si(+2) + e⁻ → Pd_Si(+1)", "centre": "attractive", "energy_released_eV": {"HSE06": 1.1, "DD-r²SCAN": 1.11, "HISS": 1.32, "r²SCAN": 0.84}, "barrier_rests_on_an_extended_curve_in": "HSE06, DD-r²SCAN and HISS", "barrier_on_the_curves_eV": {"HSE06": 1.78, "DD-r²SCAN": 2.02, "HISS": "2.2 to over 2.5, by where the extension begins"}, "Marcus's_barrier_eV": {"HSE06": 1.73, "DD-r²SCAN": 2.02, "HISS": 2.19}, "emitted_light_eV": {"HSE06": 0.96, "DD-r²SCAN": 0.99, "HISS": 1.16}, "its_width_at_0_K_eV": {"HSE06": 0.11, "DD-r²SCAN": 0.1}, "doubts_on_the_cross_section": "In HSE06 the capture releases over three times its relaxation energy, where one vibration gives far too little, and other routes usually take over. An attractive centre often captures much faster through its hydrogen-like states.", "direct_multiphonon_cross_section_at_300_K_cm²": {"HSE06": "under 1e-24", "DD-r²SCAN": "under 1e-24"}, "in_HSE06": {"coupling_eV_per_u½Å": 0.0023, "coupling_taken_at": "Pd_Si(+1)", "Sommerfeld_factor_at_300_K": 15.0}}, "hole_capture": {"reaction": "Pd_Si(+1) + h⁺ → Pd_Si(+2)", "centre": "repulsive", "energy_released_eV": {"HSE06": 0.04, "DD-r²SCAN": 0.04, "HISS": 0.1, "r²SCAN": -0.07}, "barrier_rests_on_an_extended_curve_in": "r²SCAN", "barrier_on_the_curves_eV": {"HSE06": 0.02, "DD-r²SCAN": 0.02, "HISS": 0.0, "r²SCAN": 0.12}, "Marcus's_barrier_eV": {"HSE06": 0.02, "DD-r²SCAN": 0.02, "HISS": 0.0}, "absorbed_light_that_frees_the_carrier_eV": {"HSE06": 0.18, "DD-r²SCAN": 0.16, "HISS": 0.26}, "doubts_on_the_cross_section": "The coupling is that of one of several orbitals of nearly the same energy, so the carrier's own may differ.", "direct_multiphonon_cross_section_at_300_K_cm²": {"HSE06": 2.1e-16, "DD-r²SCAN": 2.1e-16, "HISS": 5.3e-16, "r²SCAN": 1.6e-17}, "its_range_among_the_hybrids_in_decades": 0.4, "in_HSE06": {"coupling_eV_per_u½Å": 0.019, "coupling_taken_at": "Pd_Si(+2)", "Sommerfeld_factor_at_300_K": 0.042, "coefficient_at_300_K_cm³_per_s": 3.2e-09, "cross_section_cm²": {"150 K": 6.9e-17, "450 K": 3e-16}, "its_activation_energy_near_300_K_eV": 0.03}}, "agreement_between_methods": {"the_level_lies": {"in the gap's lower half": "HSE06, DD-r²SCAN and HISS", "outside the gap": "r²SCAN"}, "the_lower_barrier_on_the_curves_is": {"the hole's": "HSE06 and DD-r²SCAN"}, "the_electron's_capture_is": {"inverted": "HSE06, DD-r²SCAN, HISS and r²SCAN"}, "the_hole's_capture_is": {"not inverted": "HSE06, DD-r²SCAN, HISS and r²SCAN"}, "range_of_λ_among_the_hybrids_as_percent_of_its_mean": 24}, "atoms_in_HSE06": {"orbital_that_takes_the_carrier": "By Löwdin's projections at x = 0.5 and one k-point, which can make like atoms differ, it has 27% on Si4 (mostly p), 18% on Si3 (mostly p) and 11% on Pd1 (mostly d), and 9% on the half of the atoms that is furthest from the defect.", "bonds_and_near_distances_that_change_most_Å_from_+2_to_+1": ["Si3–Si6 2.361 → 2.320", "Si5–Si4 2.361 → 2.320", "Si8–Si6 2.380 → 2.347", "Si5–Si7 2.381 → 2.347", "Si4–Pd1 2.406 → 2.379", "Si3–Pd1 2.405 → 2.379"], "columns": "atom | place at x = 0, in Å from the defect's middle | move to x = 1, in Å | moments at x = 0 and 1, in μB", "nearest_atoms": ["Pd1 | 0.00 0.00 0.00 | -0.14 0.00 0.00 | 0.00 0.18", "Si1 | 1.39 1.39 1.39 | -0.05 -0.06 -0.07 | 0.00 0.02", "Si2 | 1.39 -1.39 -1.39 | -0.05 0.06 0.07 | 0.00 0.02", "Si3 | -1.39 -1.39 1.39 | 0.06 -0.07 0.07 | 0.00 0.16", "Si4 | -1.39 1.39 -1.39 | 0.06 0.07 -0.07 | 0.00 0.16", "Si5 | 0.03 2.72 -2.72 | 0.00 0.07 -0.07 | 0.00 0.04", "Si6 | 0.03 -2.72 2.72 | 0.00 -0.07 0.07 | 0.00 0.04", "Si7 | -1.37 4.08 -4.08 | 0.00 0.04 -0.04 | 0.00 0.03", "Si8 | -1.37 -4.08 4.08 | 0.00 -0.04 0.04 | 0.00 0.03"]}, "curves_in_HSE06": {"columns": "x | Q in u½Å | the cell's energy in eV above its own minimum, of Pd_Si(+2) | of Pd_Si(+1). Brackets mark a point that the curve leaves out, as one charge's electrons are changing their state there or before it, and a dash one that wasn't obtained.", "points": ["-4.22 | -9.56 | 2.556 | –", "-3.05 | -6.91 | 1.384 | –", "-2.01 | -4.55 | 0.604 | –", "-1.02 | -2.30 | 0.151 | (0.249)", "0.00 | 0.00 | 0.000 | 0.139", "0.25 | 0.57 | 0.009 | 0.079", "0.50 | 1.13 | 0.034 | 0.035", "0.75 | 1.70 | 0.075 | 0.009", "1.00 | 2.26 | 0.131 | 0.000", "2.00 | 4.53 | 0.477 | 0.143", "3.04 | 6.89 | (1.028) | 0.611", "4.06 | 9.19 | – | 1.421", "5.06 | 11.47 | – | 2.616"]}, "host_crystal": {"primitive_cell_Å": ["0.0000 2.7221 -2.7221", "-2.7221 -2.7221 0.0000", "0.0000 2.7221 2.7221"], "supercell_matrix": [[-3, -6, -3], [-3, 0, 3], [-3, 0, -3]], "nearest_image_Å": 16.3, "means_over_directions_in_HSE06": {"optical_permittivity": 11.22, "static_permittivity": 11.2}, "masses_of_one_band_and_valley_in_HSE06": {"electron": {"density_of_states": 0.32, "harmonic_mean": 0.26}, "hole": {"density_of_states": 0.57, "harmonic_mean": 0.22}}}, "notes_on_the_results": {"notes_with_values_in_HSE06_unless_they_name_another_method": ["In HISS the range of the electron's barrier includes an extension from a point at which two orbitals seem to mix, which tends to be too high.", "In HISS the carrier changes its orbital on the defect between the minima. The curves keep to one orbital, so barriers beyond that change are less sure.", "In r²SCAN the level lies outside the gap, so one of the two charges would give up its carrier to a band.", "In r²SCAN the level stops moving along the line before it reaches the conduction band. An excited state, which an extended curve may follow, or other motions could still take it there, so this doesn't show that electrons are captured slowly."]}, "run_times": ["HSE06 relaxation and search for lower electronic states in our DFT code (216 atoms): 29 s on one H200.", "HSE06 relaxation and search for lower electronic states in our DFT code, 2 runs (216 atoms): 35 to 87 s each on one H100.", "HSE06 in our DFT code: both charges' relaxations, the points of both curves, and the searches for lower electronic states (216 atoms): 348 s on one H200.", "HSE06 relaxation of the perfect supercell, and band edges in the primitive cell, in our DFT code (216 atoms): 15 s on one H200.", "HSE06 electron–phonon couplings with the band edges in our DFT code (216 atoms): 266 s on one H200.", "DD-r²SCAN in our DFT code: both charges' relaxations, the points of both curves, and the searches for lower electronic states (216 atoms): 488 s on one H200.", "DD-r²SCAN relaxation of the perfect supercell, and band edges in the primitive cell, in our DFT code (216 atoms): 20 s on one H200.", "HISS in our DFT code: both charges' relaxations, the points of both curves, and the searches for lower electronic states (216 atoms): 418 s on one H200.", "HISS relaxation of the perfect supercell, and band edges in the primitive cell, in our DFT code (216 atoms): 27 s on one H200.", "r²SCAN in our DFT code: both charges' relaxations, the points of both curves, and the searches for lower electronic states (216 atoms): 1,805 s on 32 vCPUs (AMD EPYC).", "r²SCAN relaxation of the perfect supercell, and band edges in the primitive cell, in our DFT code (216 atoms): 44 s on 32 vCPUs (AMD EPYC)."]}